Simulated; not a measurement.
{"material": "amorphous La₀.₉Sn₀.₁O₁.₅₅ on GaN", "family": "amorphous insulators on GaN and silicon carbide", "design": {"channel": "GaN", "host": "La", "guest": "Sn", "share": 0.1, "nitrogen": 0}, "what": "one periodic stack of amorphous La₀.₉Sn₀.₁O₁.₅₅ and GaN(0001), with two interfaces", "formula": "Ga120La34Sn4H18N120O68", "method": "Quenched from the melt with the learned potential PET-MAD, and partly relaxed in r²SCAN with the channel's inner planes held. The barriers use this stack's line-up, HSE06 edges for the channel, and dielectric-dependent PBE0 edges for the vibrating glass. The channel is two mirrored halves, whose backs are capped with hydrogen and face each other across a gap.", "check_against_measurements": {"summary": "Barriers for holes were compared with 18 photoemission values from three groups, mostly of simple oxides on GaN. A change of insulator within one group's values was 0.63 eV off, against 1.03 eV for predicting no change, but among the metal oxides alone it was hardly better than predicting no change. Barriers for electrons failed the same check (1.6 eV off, no better than no change), and oxynitrides, the interface's own dipole and the other properties are unchecked.", "properties": {"barrier for holes": {"bar": "missed, with an error in a change of 0.63 eV, where 0.5 was allowed and predicting no change gives 1.03", "least_change_taken_as_resolved": "0.65 eV"}}, "failed": {"barrier for electrons": "an error in a change of 1.63 eV, against a bar of 0.50 and 1.60 for predicting no change"}}, "known_limit": "Against 12 measured cases on GaN and SiC, ten of this method's conduction edges were within about 0.8 eV, as often high as low. MgO's was about 3 eV too low, and that of an oxide of Al and Ti 1.5 eV too high. So a change in the barrier for electrons between insulators was no better than predicting none.", "caveats": ["By our own rule, a cell is partly crystallised if its cations' strongest Bragg peak is over half a perfect crystal's. Glassy ones have 0.15 to 0.4 of it, and some lie between.", "The hybrid's gaps of these glasses can miss those of real films by about 2 eV either way. Silica's is 9.9 eV against a measured 8.9 (Afanas'ev and Stesmans, 2000), and MgO's barriers on GaN are 2.3 eV for holes and 0.1 for electrons, against a measured 1.2 and 2.8 (Supardan and colleagues, 2019)."], "against_photoemission": "This very pair wasn't compared. In the check's La₂O₃ on GaN, the barrier for holes is 0.97 eV below one group's measured value. This design may miss by another amount.", "quench_ps": 13.8, "partly_crystallised": false, "strongest_bragg_peak_of_the_cations": 0.398, "barriers_ev": {"electrons": 0.681, "holes": 0.957}, "r2scan_gap_at_one_k_point_ev": 2.054, "largest_force_left_ev_angstrom": 0.065, "structure_from_learned_potential": {"lattice_angstrom": [[9.567, 5.524, 0.0], [-9.567, 5.524, 0.0], [0.0, 0.0, 46.771]], "sites_fractional": [["Ga", 0.0127, 0.4936, 0.5994], ["Ga", 0.1613, 0.8256, 0.6001], ["Ga", 0.0009, 0.0001, 0.6028], ["Ga", 0.1658, 0.332, 0.5903], ["Ga", 0.3313, 0.6664, 0.5897], ["Ga", 0.3381, 0.1709, 0.6011], ["Ga", 0.5, 0.5018, 0.6014], ["Ga", 0.668, 0.8315, 0.5994], ["Ga", 0.4976, 0.9981, 0.6016], ["Ga", 0.6721, 0.3332, 0.603], ["Ga", 0.8347, 0.6633, 0.6026], ["Ga", 0.8308, 0.1592, 0.5993], ["N", 0.1653, 0.6651, 0.5836], ["N", 0.3298, 0.9979, 0.5874], ["N", 0.1686, 0.1654, 0.5863], ["N", 0.3338, 0.4994, 0.5842], ["N", 0.5004, 0.8331, 0.5855], ["N", 0.5058, 0.3371, 0.5873], ["N", 0.6678, 0.6632, 0.5868], ["N", 0.8346, 0.9957, 0.5858], ["N", 0.6647, 0.1642, 0.587], ["N", 0.8422, 0.4982, 0.5883], ["N", 0.9982, 0.8326, 0.5872], ["N", 0.9964, 0.3249, 0.5836], ["Ga", 0.1639, 0.6669, 0.5424], ["Ga", 0.333, 0.9996, 0.5453], ["Ga", 0.1665, 0.1628, 0.5438], ["Ga", 0.3357, 0.4998, 0.5418], ["Ga", 0.5033, 0.8368, 0.5433], ["Ga", 0.5015, 0.3337, 0.5454], ["Ga", 0.6677, 0.6662, 0.545], ["Ga", 0.8344, 0.9997, 0.5446], ["Ga", 0.6662, 0.1671, 0.5451], ["Ga", 0.8335, 0.4998, 0.5457], ["Ga", 0.9988, 0.8329, 0.5453], ["Ga", 0.9971, 0.3323, 0.5424], ["N", 0.0, 0.5, 0.5307], ["N", 0.1667, 0.8333, 0.5307], ["N", 0.0, 0.0, 0.5307], ["N", 0.1667, 0.3333, 0.5307], ["N", 0.3333, 0.6667, 0.5307], ["N", 0.3333, 0.1667, 0.5307], ["N", 0.5, 0.5, 0.5307], ["N", 0.6667, 0.8333, 0.5307], ["N", 0.5, 0.0, 0.5307], ["N", 0.6667, 0.3333, 0.5307], ["N", 0.8333, 0.6667, 0.5307], ["N", 0.8333, 0.1667, 0.5307], ["Ga", 0.0, 0.5, 0.4888], ["Ga", 0.1667, 0.8333, 0.4888], ["Ga", 0.0, 0.0, 0.4888], ["Ga", 0.1667, 0.3333, 0.4888], ["Ga", 0.3333, 0.6667, 0.4888], ["Ga", 0.3333, 0.1667, 0.4888], ["Ga", 0.5, 0.5, 0.4888], ["Ga", 0.6667, 0.8333, 0.4888], ["Ga", 0.5, 0.0, 0.4888], ["Ga", 0.6667, 0.3333, 0.4888], ["Ga", 0.8333, 0.6667, 0.4888], ["Ga", 0.8333, 0.1667, 0.4888], ["N", 0.1667, 0.6667, 0.4752], ["N", 0.3333, 1.0, 0.4752], ["N", 0.1667, 0.1667, 0.4752], ["N", 0.3333, 0.5, 0.4752], ["N", 0.5, 0.8333, 0.4752], ["N", 0.5, 0.3333, 0.4752], ["N", 0.6667, 0.6667, 0.4752], ["N", 0.8333, 1.0, 0.4752], ["N", 0.6667, 0.1667, 0.4752], ["N", 0.8333, 0.5, 0.4752], ["N", 0.0, 0.8333, 0.4752], ["N", 1.0, 0.3333, 0.4752], ["Ga", 0.1667, 0.6667, 0.4333], ["Ga", 0.3333, 1.0, 0.4333], ["Ga", 0.1667, 0.1667, 0.4333], ["Ga", 0.3333, 0.5, 0.4333], ["Ga", 0.5, 0.8333, 0.4333], ["Ga", 0.5, 0.3333, 0.4333], ["Ga", 0.6667, 0.6667, 0.4333], ["Ga", 0.8333, 1.0, 0.4333], ["Ga", 0.6667, 0.1667, 0.4333], ["Ga", 0.8333, 0.5, 0.4333], ["Ga", 0.0, 0.8333, 0.4333], ["Ga", 1.0, 0.3333, 0.4333], ["N", 0.0, 0.5, 0.4196], ["N", 0.1667, 0.8333, 0.4196], ["N", 0.0, 0.0, 0.4196], ["N", 0.1667, 0.3333, 0.4196], ["N", 0.3333, 0.6667, 0.4196], ["N", 0.3333, 0.1667, 0.4196], ["N", 0.5, 0.5, 0.4196], ["N", 0.6667, 0.8333, 0.4196], ["N", 0.5, 0.0, 0.4196], ["N", 0.6667, 0.3333, 0.4196], ["N", 0.8333, 0.6667, 0.4196], ["N", 0.8333, 0.1667, 0.4196], ["Ga", 0.0, 0.5, 0.3778], ["Ga", 0.1667, 0.8333, 0.3778], ["Ga", 0.0, 0.0, 0.3778], ["Ga", 0.1667, 0.3333, 0.3778], ["Ga", 0.3333, 0.6667, 0.3778], ["Ga", 0.3333, 0.1667, 0.3778], ["Ga", 0.5, 0.5, 0.3778], ["Ga", 0.6667, 0.8333, 0.3778], ["Ga", 0.5, 0.0, 0.3778], ["Ga", 0.6667, 0.3333, 0.3778], ["Ga", 0.8333, 0.6667, 0.3778], ["Ga", 0.8333, 0.1667, 0.3778], ["N", 0.1667, 0.6667, 0.3641], ["N", 0.3333, 1.0, 0.3641], ["N", 0.1667, 0.1667, 0.3641], ["N", 0.3333, 0.5, 0.3641], ["N", 0.5, 0.8333, 0.3641], ["N", 0.5, 0.3333, 0.3641], ["N", 0.6667, 0.6667, 0.3641], ["N", 0.8333, 1.0, 0.3641], ["N", 0.6667, 0.1667, 0.3641], ["N", 0.8333, 0.5, 0.3641], ["N", 0.0, 0.8333, 0.3641], ["N", 1.0, 0.3333, 0.3641], ["H", 0.3333, 1.0, 0.3423], ["H", 0.1667, 0.1667, 0.3423], ["H", 0.3333, 0.5, 0.3423], ["H", 0.5, 0.8333, 0.3423], ["H", 0.6667, 0.6667, 0.3423], ["H", 0.6667, 0.1667, 0.3423], ["H", 0.8333, 0.5, 0.3423], ["H", 0.0, 0.8333, 0.3423], ["H", 1.0, 0.3333, 0.3423], ["Ga", 0.9968, 0.4951, 0.9995], ["Ga", 0.1618, 0.8342, 0.0018], ["Ga", 0.0037, 0.0065, 0.999], ["Ga", 0.1756, 0.3425, 0.0009], ["Ga", 0.3369, 0.672, 0.0008], ["Ga", 0.3353, 0.1732, 0.0027], ["Ga", 0.5032, 0.5017, 0.0035], ["Ga", 0.6651, 0.8306, 0.9991], ["Ga", 0.4897, 0.0013, 0.9985], ["Ga", 0.6684, 0.3335, 0.999], ["Ga", 0.8323, 0.6627, 0.9985], ["Ga", 0.8248, 0.1594, 0.9979], ["N", 0.1645, 0.6652, 0.0132], ["N", 0.3283, 0.0017, 0.0145], ["N", 0.1674, 0.1718, 0.0142], ["N", 0.3383, 0.5072, 0.0152], ["N", 0.5023, 0.84, 0.0132], ["N", 0.5052, 0.335, 0.0149], ["N", 0.6703, 0.6693, 0.0141], ["N", 0.8324, 0.9988, 0.0125], ["N", 0.6625, 0.1649, 0.0123], ["N", 0.833, 0.4978, 0.0134], ["N", 0.9949, 0.8346, 0.0134], ["N", 0.9971, 0.3274, 0.0123], ["Ga", 0.1662, 0.666, 0.0554], ["Ga", 0.3333, 0.0, 0.056], ["Ga", 0.166, 0.1669, 0.0558], ["Ga", 0.3337, 0.501, 0.0564], ["Ga", 0.501, 0.8348, 0.0551], ["Ga", 0.5015, 0.3334, 0.0563], ["Ga", 0.6684, 0.6682, 0.0556], ["Ga", 0.8334, 0.0, 0.0547], ["Ga", 0.6663, 0.1664, 0.0547], ["Ga", 0.8331, 0.4999, 0.0552], ["Ga", 0.9986, 0.8335, 0.0552], ["Ga", 0.999, 0.3319, 0.0548], ["N", 0.0, 0.5, 0.0692], ["N", 0.1667, 0.8333, 0.0692], ["N", 0.0, 0.0, 0.0692], ["N", 0.1667, 0.3333, 0.0692], ["N", 0.3333, 0.6667, 0.0692], ["N", 0.3333, 0.1667, 0.0692], ["N", 0.5, 0.5, 0.0692], ["N", 0.6667, 0.8333, 0.0692], ["N", 0.5, 0.0, 0.0692], ["N", 0.6667, 0.3333, 0.0692], ["N", 0.8333, 0.6667, 0.0692], ["N", 0.8333, 0.1667, 0.0692], ["Ga", 0.0, 0.5, 0.1111], ["Ga", 0.1667, 0.8333, 0.1111], ["Ga", 0.0, 0.0, 0.1111], ["Ga", 0.1667, 0.3333, 0.1111], ["Ga", 0.3333, 0.6667, 0.1111], ["Ga", 0.3333, 0.1667, 0.1111], ["Ga", 0.5, 0.5, 0.1111], ["Ga", 0.6667, 0.8333, 0.1111], ["Ga", 0.5, 0.0, 0.1111], ["Ga", 0.6667, 0.3333, 0.1111], ["Ga", 0.8333, 0.6667, 0.1111], ["Ga", 0.8333, 0.1667, 0.1111], ["N", 0.1667, 0.6667, 0.1247], ["N", 0.3333, 1.0, 0.1247], ["N", 0.1667, 0.1667, 0.1247], ["N", 0.3333, 0.5, 0.1247], ["N", 0.5, 0.8333, 0.1247], ["N", 0.5, 0.3333, 0.1247], ["N", 0.6667, 0.6667, 0.1247], ["N", 0.8333, 1.0, 0.1247], ["N", 0.6667, 0.1667, 0.1247], ["N", 0.8333, 0.5, 0.1247], ["N", 0.0, 0.8333, 0.1247], ["N", 1.0, 0.3333, 0.1247], ["Ga", 0.1667, 0.6667, 0.1666], ["Ga", 0.3333, 1.0, 0.1666], ["Ga", 0.1667, 0.1667, 0.1666], ["Ga", 0.3333, 0.5, 0.1666], ["Ga", 0.5, 0.8333, 0.1666], ["Ga", 0.5, 0.3333, 0.1666], ["Ga", 0.6667, 0.6667, 0.1666], ["Ga", 0.8333, 1.0, 0.1666], ["Ga", 0.6667, 0.1667, 0.1666], ["Ga", 0.8333, 0.5, 0.1666], ["Ga", 0.0, 0.8333, 0.1666], ["Ga", 1.0, 0.3333, 0.1666], ["N", 0.0, 0.5, 0.1803], ["N", 0.1667, 0.8333, 0.1803], ["N", 0.0, 0.0, 0.1803], ["N", 0.1667, 0.3333, 0.1803], ["N", 0.3333, 0.6667, 0.1803], ["N", 0.3333, 0.1667, 0.1803], ["N", 0.5, 0.5, 0.1803], ["N", 0.6667, 0.8333, 0.1803], ["N", 0.5, 0.0, 0.1803], ["N", 0.6667, 0.3333, 0.1803], ["N", 0.8333, 0.6667, 0.1803], ["N", 0.8333, 0.1667, 0.1803], ["Ga", 0.0, 0.5, 0.2221], ["Ga", 0.1667, 0.8333, 0.2221], ["Ga", 0.0, 0.0, 0.2221], ["Ga", 0.1667, 0.3333, 0.2221], ["Ga", 0.3333, 0.6667, 0.2221], ["Ga", 0.3333, 0.1667, 0.2221], ["Ga", 0.5, 0.5, 0.2221], ["Ga", 0.6667, 0.8333, 0.2221], ["Ga", 0.5, 0.0, 0.2221], ["Ga", 0.6667, 0.3333, 0.2221], ["Ga", 0.8333, 0.6667, 0.2221], ["Ga", 0.8333, 0.1667, 0.2221], ["N", 0.1667, 0.6667, 0.2358], ["N", 0.3333, 1.0, 0.2358], ["N", 0.1667, 0.1667, 0.2358], ["N", 0.3333, 0.5, 0.2358], ["N", 0.5, 0.8333, 0.2358], ["N", 0.5, 0.3333, 0.2358], ["N", 0.6667, 0.6667, 0.2358], ["N", 0.8333, 1.0, 0.2358], ["N", 0.6667, 0.1667, 0.2358], ["N", 0.8333, 0.5, 0.2358], ["N", 0.0, 0.8333, 0.2358], ["N", 1.0, 0.3333, 0.2358], ["H", 0.3333, 1.0, 0.2576], ["H", 0.1667, 0.1667, 0.2576], ["H", 0.3333, 0.5, 0.2576], ["H", 0.5, 0.8333, 0.2576], ["H", 0.6667, 0.6667, 0.2576], ["H", 0.6667, 0.1667, 0.2576], ["H", 0.8333, 0.5, 0.2576], ["H", 0.0, 0.8333, 0.2576], ["H", 1.0, 0.3333, 0.2576], ["O", 0.4578, 0.5076, 0.6389], ["La", 0.8899, 0.8523, 0.8047], ["La", 0.5387, 0.2176, 0.8671], ["O", 0.8129, 0.6794, 0.8448], ["La", 0.0485, 0.8208, 0.8652], ["O", 0.4864, 0.9805, 0.6403], ["O", 0.507, 0.1113, 0.7823], ["O", 0.8324, 0.6565, 0.642], ["O", 0.837, 0.032, 0.6984], ["La", 0.4021, 0.5594, 0.9322], ["O", 0.3754, 0.8373, 0.6936], ["O", 0.8035, 0.1369, 0.9575], ["O", 0.6787, 0.335, 0.6427], ["O", 0.3933, 0.5455, 0.8377], ["La", 0.8273, 0.4922, 0.8201], ["La", 0.6218, 0.6686, 0.8657], ["O", 0.08, 0.008, 0.8317], ["La", 0.283, 0.9767, 0.665], ["O", 0.8433, 0.4803, 0.7607], ["O", 0.3411, 0.1799, 0.7496], ["O", 0.1453, 0.7772, 0.638], ["La", 0.0216, 0.7257, 0.7474], ["O", 0.7566, 0.3885, 0.8667], ["La", 0.023, 0.2727, 0.8002], ["Sn", 0.7599, 0.034, 0.7367], ["O", 0.2997, 0.9853, 0.8748], ["O", 0.4154, 0.8623, 0.8272], ["O", 0.0101, 0.4435, 0.906], ["O", 0.9905, 0.7188, 0.909], ["La", 0.8272, 0.4876, 0.9206], ["O", 0.1793, 0.9288, 0.7113], ["La", 0.2797, 0.0874, 0.7959], ["O", 0.4442, 0.5732, 0.7695], ["O", 0.4106, 0.2793, 0.8345], ["O", 0.2585, 0.8094, 0.7627], ["Sn", 0.5106, 0.3481, 0.9408], ["La", 0.0479, 0.0237, 0.7263], ["O", 0.7087, 0.8651, 0.8329], ["O", 0.0235, 0.0293, 0.9591], ["O", 0.7219, 0.8577, 0.8953], ["O", 0.0397, 0.2402, 0.8523], ["La", 0.3164, 0.6737, 0.7307], ["La", 0.2227, 0.0249, 0.9339], ["O", 0.958, 0.1819, 0.7513], ["La", 0.5965, 0.9589, 0.9345], ["O", 0.6031, 0.5085, 0.9092], ["La", 0.4325, 0.7034, 0.662], ["La", 0.5977, 0.9604, 0.7965], ["O", 0.3457, 0.2057, 0.9635], ["O", 0.5797, 0.0247, 0.8794], ["O", 0.0104, 0.018, 0.6417], ["Sn", 0.4305, 0.4514, 0.8056], ["La", 0.8169, 0.8362, 0.6678], ["O", 0.4888, 0.1632, 0.6906], ["La", 0.6456, 0.6808, 0.7377], ["La", 0.2118, 0.1975, 0.8692], ["O", 0.4565, 0.0006, 0.9593], ["La", 0.4076, 0.0095, 0.7315], ["O", 0.4169, 0.2219, 0.9074], ["La", 0.2064, 0.6699, 0.8039], ["La", 0.0653, 0.2714, 0.6631], ["O", 0.5139, 0.4992, 0.9642], ["La", 0.8554, 0.831, 0.9341], ["La", 0.1468, 0.4802, 0.8681], ["O", 0.6601, 0.8191, 0.959], ["O", 0.7801, 0.9063, 0.7663], ["O", 0.8325, 0.6464, 0.9593], ["O", 0.6161, 0.4738, 0.794], ["O", 0.0588, 0.0119, 0.8972], ["O", 0.6482, 0.8263, 0.638], ["O", 0.3425, 0.1868, 0.6399], ["O", 0.9936, 0.4796, 0.9599], ["La", 0.6841, 0.1467, 0.6699], ["O", 0.2486, 0.2943, 0.7907], ["O", 0.0093, 0.7051, 0.8035], ["La", 0.0228, 0.2737, 0.9369], ["O", 0.1777, 0.2151, 0.6982], ["O", 0.2779, 0.5062, 0.6978], ["O", 0.7883, 0.1444, 0.8169], ["O", 0.9174, 0.3442, 0.6838], ["Sn", 0.3803, 0.8596, 0.8688], ["La", 0.5066, 0.3666, 0.6692], ["O", 0.1494, 0.836, 0.9624], ["O", 0.0706, 0.9494, 0.771], ["O", 0.7046, 0.1816, 0.7301], ["O", 0.3495, 0.6912, 0.9611], ["O", 0.0694, 0.612, 0.712], ["O", 0.5914, 0.722, 0.6945], ["O", 0.0884, 0.484, 0.6344], ["O", 0.0262, 0.4608, 0.8221], ["O", 0.1473, 0.4899, 0.7645], ["O", 0.3773, 0.7289, 0.899], ["La", 0.8044, 0.0553, 0.8619], ["O", 0.5375, 0.4428, 0.7219], ["La", 0.1605, 0.6727, 0.9368], ["La", 0.2995, 0.3609, 0.7366], ["La", 0.9555, 0.3855, 0.7323], ["O", 0.8706, 0.7729, 0.7175], ["O", 0.2092, 0.386, 0.9621], ["O", 0.8518, 0.1676, 0.6375], ["O", 0.1796, 0.7057, 0.8571], ["La", 0.6088, 0.3232, 0.7542], ["La", 0.9801, 0.5723, 0.6645], ["O", 0.6653, 0.3316, 0.9576], ["O", 0.2358, 0.379, 0.901], ["O", 0.5539, 0.893, 0.7444]]}, "structure_after_r2scan": {"lattice_angstrom": [[9.567, 5.524, 0.0], [-9.567, 5.524, 0.0], [0.0, 0.0, 46.771]], "sites_fractional": [["Ga", 0.0125, 0.4944, 0.5995], ["Ga", 0.161, 0.826, 0.6002], ["Ga", 0.0001, 0.9987, 0.6034], ["Ga", 0.1656, 0.3326, 0.591], ["Ga", 0.33, 0.6658, 0.5901], ["Ga", 0.3373, 0.1719, 0.6014], ["Ga", 0.4991, 0.5019, 0.6016], ["Ga", 0.6672, 0.8316, 0.5996], ["Ga", 0.4968, 0.9982, 0.6019], ["Ga", 0.6713, 0.3334, 0.6034], ["Ga", 0.834, 0.6634, 0.6032], ["Ga", 0.8314, 0.1596, 0.6], ["N", 0.1648, 0.6656, 0.5835], ["N", 0.3294, 0.9988, 0.5875], ["N", 0.1674, 0.1654, 0.5865], ["N", 0.3336, 0.4996, 0.5841], ["N", 0.4994, 0.8331, 0.5856], ["N", 0.5054, 0.3375, 0.5874], ["N", 0.6675, 0.6634, 0.5869], ["N", 0.8346, 0.996, 0.5861], ["N", 0.6649, 0.1646, 0.5873], ["N", 0.8416, 0.4985, 0.5885], ["N", 0.9974, 0.8318, 0.5872], ["N", 0.9962, 0.3256, 0.5838], ["Ga", 0.164, 0.6671, 0.5425], ["Ga", 0.3329, 0.9998, 0.5455], ["Ga", 0.1663, 0.1629, 0.5442], ["Ga", 0.3355, 0.4997, 0.5421], ["Ga", 0.5031, 0.8368, 0.5436], ["Ga", 0.5016, 0.3339, 0.5456], ["Ga", 0.6678, 0.6662, 0.5453], ["Ga", 0.8345, 0.9998, 0.5449], ["Ga", 0.6662, 0.1672, 0.5455], ["Ga", 0.8335, 0.5, 0.546], ["Ga", 0.9985, 0.8329, 0.5456], ["Ga", 0.9971, 0.3322, 0.5428], ["N", 0.0, 0.5, 0.5307], ["N", 0.1667, 0.8333, 0.5307], ["N", 0.0, 0.0, 0.5307], ["N", 0.1667, 0.3333, 0.5307], ["N", 0.3333, 0.6667, 0.5307], ["N", 0.3333, 0.1667, 0.5307], ["N", 0.5, 0.5, 0.5307], ["N", 0.6667, 0.8333, 0.5307], ["N", 0.5, 0.0, 0.5307], ["N", 0.6667, 0.3333, 0.5307], ["N", 0.8333, 0.6667, 0.5307], ["N", 0.8333, 0.1667, 0.5307], ["Ga", 0.0, 0.5, 0.4888], ["Ga", 0.1667, 0.8333, 0.4888], ["Ga", 0.0, 0.0, 0.4888], ["Ga", 0.1667, 0.3333, 0.4888], ["Ga", 0.3333, 0.6667, 0.4888], ["Ga", 0.3333, 0.1667, 0.4888], ["Ga", 0.5, 0.5, 0.4888], ["Ga", 0.6667, 0.8333, 0.4888], ["Ga", 0.5, 0.0, 0.4888], ["Ga", 0.6667, 0.3333, 0.4888], ["Ga", 0.8333, 0.6667, 0.4888], ["Ga", 0.8333, 0.1667, 0.4888], ["N", 0.1667, 0.6667, 0.4752], ["N", 0.3333, 1.0, 0.4752], ["N", 0.1667, 0.1667, 0.4752], ["N", 0.3333, 0.5, 0.4752], ["N", 0.5, 0.8333, 0.4752], ["N", 0.5, 0.3333, 0.4752], ["N", 0.6667, 0.6667, 0.4752], ["N", 0.8333, 1.0, 0.4752], ["N", 0.6667, 0.1667, 0.4752], ["N", 0.8333, 0.5, 0.4752], ["N", 0.0, 0.8333, 0.4752], ["N", 1.0, 0.3333, 0.4752], ["Ga", 0.1667, 0.6667, 0.4333], ["Ga", 0.3333, 1.0, 0.4333], ["Ga", 0.1667, 0.1667, 0.4333], ["Ga", 0.3333, 0.5, 0.4333], ["Ga", 0.5, 0.8333, 0.4333], ["Ga", 0.5, 0.3333, 0.4333], ["Ga", 0.6667, 0.6667, 0.4333], ["Ga", 0.8333, 1.0, 0.4333], ["Ga", 0.6667, 0.1667, 0.4333], ["Ga", 0.8333, 0.5, 0.4333], ["Ga", 0.0, 0.8333, 0.4333], ["Ga", 1.0, 0.3333, 0.4333], ["N", 0.0, 0.5, 0.4196], ["N", 0.1667, 0.8333, 0.4196], ["N", 0.0, 0.0, 0.4196], ["N", 0.1667, 0.3333, 0.4196], ["N", 0.3333, 0.6667, 0.4196], ["N", 0.3333, 0.1667, 0.4196], ["N", 0.5, 0.5, 0.4196], ["N", 0.6667, 0.8333, 0.4196], ["N", 0.5, 0.0, 0.4196], ["N", 0.6667, 0.3333, 0.4196], ["N", 0.8333, 0.6667, 0.4196], ["N", 0.8333, 0.1667, 0.4196], ["Ga", 0.0, 0.5, 0.3778], ["Ga", 0.1667, 0.8333, 0.3778], ["Ga", 0.0, 0.0, 0.3778], ["Ga", 0.1667, 0.3333, 0.3778], ["Ga", 0.3333, 0.6667, 0.3778], ["Ga", 0.3333, 0.1667, 0.3778], ["Ga", 0.5, 0.5, 0.3778], ["Ga", 0.6667, 0.8333, 0.3778], ["Ga", 0.5, 0.0, 0.3778], ["Ga", 0.6667, 0.3333, 0.3778], ["Ga", 0.8333, 0.6667, 0.3778], ["Ga", 0.8333, 0.1667, 0.3778], ["N", 0.1667, 0.6667, 0.3641], ["N", 0.3333, 1.0, 0.3641], ["N", 0.1667, 0.1667, 0.3641], ["N", 0.3333, 0.5, 0.3641], ["N", 0.5, 0.8333, 0.3641], ["N", 0.5, 0.3333, 0.3641], ["N", 0.6667, 0.6667, 0.3641], ["N", 0.8333, 1.0, 0.3641], ["N", 0.6667, 0.1667, 0.3641], ["N", 0.8333, 0.5, 0.3641], ["N", 0.0, 0.8333, 0.3641], ["N", 1.0, 0.3333, 0.3641], ["H", 0.3333, 1.0, 0.3423], ["H", 0.1667, 0.1667, 0.3423], ["H", 0.3333, 0.5, 0.3423], ["H", 0.5, 0.8333, 0.3423], ["H", 0.6667, 0.6667, 0.3423], ["H", 0.6667, 0.1667, 0.3423], ["H", 0.8333, 0.5, 0.3423], ["H", 0.0, 0.8333, 0.3423], ["H", 1.0, 0.3333, 0.3423], ["Ga", 0.9955, 0.4972, 0.0002], ["Ga", 0.1619, 0.8341, 0.0013], ["Ga", 0.0036, 0.0064, 0.9993], ["Ga", 0.1725, 0.3438, 0.0006], ["Ga", 0.3386, 0.6738, 0.0008], ["Ga", 0.3345, 0.1743, 0.002], ["Ga", 0.5024, 0.502, 0.004], ["Ga", 0.6675, 0.8322, 0.9997], ["Ga", 0.4914, 0.0029, 0.9984], ["Ga", 0.6682, 0.3342, 0.9994], ["Ga", 0.8307, 0.6617, 0.9992], ["Ga", 0.8272, 0.1619, 0.9971], ["N", 0.1661, 0.6666, 0.0133], ["N", 0.3286, 0.0029, 0.0141], ["N", 0.1677, 0.1738, 0.014], ["N", 0.3367, 0.5072, 0.0151], ["N", 0.5039, 0.8416, 0.0134], ["N", 0.5043, 0.3348, 0.015], ["N", 0.6693, 0.6692, 0.0146], ["N", 0.834, 0.0013, 0.0129], ["N", 0.6642, 0.166, 0.0123], ["N", 0.8315, 0.498, 0.0143], ["N", 0.9953, 0.8344, 0.0135], ["N", 0.9963, 0.3296, 0.0126], ["Ga", 0.1664, 0.6662, 0.0553], ["Ga", 0.3332, 0.0002, 0.0556], ["Ga", 0.1662, 0.1673, 0.0556], ["Ga", 0.3332, 0.501, 0.0562], ["Ga", 0.5011, 0.835, 0.0551], ["Ga", 0.5012, 0.3331, 0.0562], ["Ga", 0.6682, 0.6681, 0.0558], ["Ga", 0.8335, 0.0005, 0.0547], ["Ga", 0.6666, 0.1664, 0.0545], ["Ga", 0.8328, 0.4998, 0.0555], ["Ga", 0.9987, 0.8335, 0.0551], ["Ga", 0.9986, 0.332, 0.0547], ["N", 0.0, 0.5, 0.0692], ["N", 0.1667, 0.8333, 0.0692], ["N", 0.0, 0.0, 0.0692], ["N", 0.1667, 0.3333, 0.0692], ["N", 0.3333, 0.6667, 0.0692], ["N", 0.3333, 0.1667, 0.0692], ["N", 0.5, 0.5, 0.0692], ["N", 0.6667, 0.8333, 0.0692], ["N", 0.5, 0.0, 0.0692], ["N", 0.6667, 0.3333, 0.0692], ["N", 0.8333, 0.6667, 0.0692], ["N", 0.8333, 0.1667, 0.0692], ["Ga", 0.0, 0.5, 0.1111], ["Ga", 0.1667, 0.8333, 0.1111], ["Ga", 0.0, 0.0, 0.1111], ["Ga", 0.1667, 0.3333, 0.1111], ["Ga", 0.3333, 0.6667, 0.1111], ["Ga", 0.3333, 0.1667, 0.1111], ["Ga", 0.5, 0.5, 0.1111], ["Ga", 0.6667, 0.8333, 0.1111], ["Ga", 0.5, 0.0, 0.1111], ["Ga", 0.6667, 0.3333, 0.1111], ["Ga", 0.8333, 0.6667, 0.1111], ["Ga", 0.8333, 0.1667, 0.1111], ["N", 0.1667, 0.6667, 0.1247], ["N", 0.3333, 1.0, 0.1247], ["N", 0.1667, 0.1667, 0.1247], ["N", 0.3333, 0.5, 0.1247], ["N", 0.5, 0.8333, 0.1247], ["N", 0.5, 0.3333, 0.1247], ["N", 0.6667, 0.6667, 0.1247], ["N", 0.8333, 1.0, 0.1247], ["N", 0.6667, 0.1667, 0.1247], ["N", 0.8333, 0.5, 0.1247], ["N", 0.0, 0.8333, 0.1247], ["N", 1.0, 0.3333, 0.1247], ["Ga", 0.1667, 0.6667, 0.1666], ["Ga", 0.3333, 1.0, 0.1666], ["Ga", 0.1667, 0.1667, 0.1666], ["Ga", 0.3333, 0.5, 0.1666], ["Ga", 0.5, 0.8333, 0.1666], ["Ga", 0.5, 0.3333, 0.1666], ["Ga", 0.6667, 0.6667, 0.1666], ["Ga", 0.8333, 1.0, 0.1666], ["Ga", 0.6667, 0.1667, 0.1666], ["Ga", 0.8333, 0.5, 0.1666], ["Ga", 0.0, 0.8333, 0.1666], ["Ga", 1.0, 0.3333, 0.1666], ["N", 0.0, 0.5, 0.1803], ["N", 0.1667, 0.8333, 0.1803], ["N", 0.0, 0.0, 0.1803], ["N", 0.1667, 0.3333, 0.1803], ["N", 0.3333, 0.6667, 0.1803], ["N", 0.3333, 0.1667, 0.1803], ["N", 0.5, 0.5, 0.1803], ["N", 0.6667, 0.8333, 0.1803], ["N", 0.5, 0.0, 0.1803], ["N", 0.6667, 0.3333, 0.1803], ["N", 0.8333, 0.6667, 0.1803], ["N", 0.8333, 0.1667, 0.1803], ["Ga", 0.0, 0.5, 0.2221], ["Ga", 0.1667, 0.8333, 0.2221], ["Ga", 0.0, 0.0, 0.2221], ["Ga", 0.1667, 0.3333, 0.2221], ["Ga", 0.3333, 0.6667, 0.2221], ["Ga", 0.3333, 0.1667, 0.2221], ["Ga", 0.5, 0.5, 0.2221], ["Ga", 0.6667, 0.8333, 0.2221], ["Ga", 0.5, 0.0, 0.2221], ["Ga", 0.6667, 0.3333, 0.2221], ["Ga", 0.8333, 0.6667, 0.2221], ["Ga", 0.8333, 0.1667, 0.2221], ["N", 0.1667, 0.6667, 0.2358], ["N", 0.3333, 1.0, 0.2358], ["N", 0.1667, 0.1667, 0.2358], ["N", 0.3333, 0.5, 0.2358], ["N", 0.5, 0.8333, 0.2358], ["N", 0.5, 0.3333, 0.2358], ["N", 0.6667, 0.6667, 0.2358], ["N", 0.8333, 1.0, 0.2358], ["N", 0.6667, 0.1667, 0.2358], ["N", 0.8333, 0.5, 0.2358], ["N", 0.0, 0.8333, 0.2358], ["N", 1.0, 0.3333, 0.2358], ["H", 0.3333, 1.0, 0.2576], ["H", 0.1667, 0.1667, 0.2576], ["H", 0.3333, 0.5, 0.2576], ["H", 0.5, 0.8333, 0.2576], ["H", 0.6667, 0.6667, 0.2576], ["H", 0.6667, 0.1667, 0.2576], ["H", 0.8333, 0.5, 0.2576], ["H", 0.0, 0.8333, 0.2576], ["H", 1.0, 0.3333, 0.2576], ["O", 0.4537, 0.5072, 0.6389], ["La", 0.8826, 0.8463, 0.8056], ["La", 0.5381, 0.2016, 0.866], ["O", 0.8125, 0.6757, 0.8462], ["La", 0.0478, 0.8126, 0.8664], ["O", 0.4841, 0.9809, 0.6404], ["O", 0.5048, 0.1086, 0.7815], ["O", 0.83, 0.6561, 0.6426], ["O", 0.8287, 0.0272, 0.6992], ["La", 0.3962, 0.5523, 0.9318], ["O", 0.3677, 0.8368, 0.6934], ["O", 0.8108, 0.1383, 0.957], ["O", 0.6764, 0.3361, 0.6429], ["O", 0.3923, 0.5317, 0.8399], ["La", 0.8241, 0.4878, 0.821], ["La", 0.6189, 0.6601, 0.8673], ["O", 0.0738, 0.9949, 0.8333], ["La", 0.278, 0.9799, 0.6651], ["O", 0.8418, 0.4746, 0.7618], ["O", 0.3359, 0.1799, 0.7506], ["O", 0.1465, 0.7791, 0.638], ["La", 0.0133, 0.7231, 0.7476], ["O", 0.7488, 0.3802, 0.8682], ["La", 0.0174, 0.269, 0.8006], ["Sn", 0.7516, 0.031, 0.7372], ["O", 0.2949, 0.9646, 0.8827], ["O", 0.4012, 0.8833, 0.8277], ["O", 0.0056, 0.4202, 0.9076], ["O", 0.9839, 0.7033, 0.9096], ["La", 0.8253, 0.4705, 0.9215], ["O", 0.1726, 0.9296, 0.711], ["La", 0.2743, 0.0739, 0.7957], ["O", 0.4436, 0.5636, 0.7718], ["O", 0.405, 0.2606, 0.8341], ["O", 0.2512, 0.8074, 0.7626], ["Sn", 0.5119, 0.3514, 0.9408], ["La", 0.0389, 0.022, 0.7266], ["O", 0.6965, 0.8558, 0.8333], ["O", 0.0236, 0.0259, 0.9597], ["O", 0.7282, 0.8571, 0.8963], ["O", 0.036, 0.2333, 0.8526], ["La", 0.306, 0.6691, 0.7291], ["La", 0.2397, 0.02, 0.9327], ["O", 0.9487, 0.1775, 0.7522], ["La", 0.5977, 0.9491, 0.9347], ["O", 0.6002, 0.5168, 0.9111], ["La", 0.4254, 0.7045, 0.6609], ["La", 0.5898, 0.9561, 0.7973], ["O", 0.345, 0.2046, 0.9627], ["O", 0.5772, 0.0112, 0.8803], ["O", 0.0097, 0.0084, 0.6423], ["Sn", 0.4262, 0.4395, 0.807], ["La", 0.8112, 0.8359, 0.6682], ["O", 0.4861, 0.1651, 0.6908], ["La", 0.636, 0.683, 0.7378], ["La", 0.2114, 0.192, 0.8679], ["O", 0.4635, 0.0031, 0.9592], ["La", 0.4044, 0.008, 0.7313], ["O", 0.4349, 0.2245, 0.9069], ["La", 0.2003, 0.6668, 0.8039], ["La", 0.0714, 0.2837, 0.6643], ["O", 0.5023, 0.4935, 0.9651], ["La", 0.8601, 0.8216, 0.9344], ["La", 0.1411, 0.4695, 0.8691], ["O", 0.669, 0.8211, 0.9601], ["O", 0.7719, 0.9024, 0.7668], ["O", 0.8205, 0.6383, 0.9605], ["O", 0.6137, 0.4642, 0.7962], ["O", 0.0665, 0.0168, 0.8993], ["O", 0.646, 0.827, 0.638], ["O", 0.34, 0.1901, 0.6401], ["O", 0.9842, 0.4923, 0.9611], ["La", 0.6824, 0.148, 0.6699], ["O", 0.2403, 0.286, 0.7928], ["O", 0.008, 0.7026, 0.8045], ["La", 0.0301, 0.2349, 0.9341], ["O", 0.1703, 0.2185, 0.6997], ["O", 0.2594, 0.5052, 0.6949], ["O", 0.7804, 0.139, 0.8173], ["O", 0.9134, 0.347, 0.6836], ["Sn", 0.3783, 0.8494, 0.8697], ["La", 0.506, 0.3693, 0.6697], ["O", 0.1512, 0.832, 0.9621], ["O", 0.0611, 0.9461, 0.7714], ["O", 0.6983, 0.1788, 0.7297], ["O", 0.3557, 0.695, 0.9613], ["O", 0.0612, 0.6102, 0.7123], ["O", 0.5764, 0.7189, 0.6945], ["O", 0.0925, 0.489, 0.6343], ["O", 0.0245, 0.4579, 0.8228], ["O", 0.1459, 0.4856, 0.7641], ["O", 0.3796, 0.7155, 0.8983], ["La", 0.8017, 0.0462, 0.8623], ["O", 0.5323, 0.4425, 0.7222], ["La", 0.1578, 0.661, 0.9373], ["La", 0.2956, 0.3591, 0.7384], ["La", 0.9502, 0.3811, 0.7324], ["O", 0.8601, 0.7692, 0.7178], ["O", 0.1951, 0.3847, 0.9616], ["O", 0.8537, 0.1683, 0.638], ["O", 0.1795, 0.6972, 0.858], ["La", 0.6053, 0.3231, 0.7547], ["La", 0.9815, 0.5757, 0.6649], ["O", 0.6622, 0.3315, 0.9587], ["O", 0.2368, 0.3663, 0.9012], ["O", 0.5463, 0.8887, 0.7451]]}, "definitions": "The barrier for holes is the channel's valence edge less the insulator's, and that for electrons is the insulator's conduction edge less the channel's. By our own rule, the glass's valence edge passes over one filled level for every 20 anions, which in oxides usually puts it 0.2 to 0.7 eV under the highest, and with nitrogen can put it further. Its conduction edge passes over up to as many empty levels that are spread over fewer than ten atoms.", "run_times": ["r²SCAN and HSE06 on the channel's crystal (4 atoms): 11 s on 16 vCPUs (Intel Xeon).", "melt, quench and vibrations of the glass with PET-MAD, 6 runs (92 atoms): 1,355 to 1,589 s each on 4 vCPUs (AMD EPYC).", "r²SCAN relaxation of the glass in the DFT code, 6 runs (92 atoms): 239 to 1,456 s each on 16 vCPUs (Intel Xeon).", "levels of the glass in the DFT code, once with HSE06 and twice with dielectric-dependent PBE0, 6 runs (92 atoms): 382 to 1,175 s each on 16 vCPUs (Intel Xeon).", "melt and quench of the insulator on the channel with PET-MAD, 10 runs (274 atoms): 1,127 to 1,970 s each on 16 vCPUs (AMD EPYC).", "r²SCAN relaxation of the stack in the DFT code, 10 runs (364 atoms): 390 to 1,751 s each on 16 vCPUs (Intel Xeon)."]}